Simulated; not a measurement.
{"formula": "C6H8AgIN2", "space_group": "P-1", "property": "effective masses", "method": {"name": "r²SCAN+rVV10 without spin–orbit coupling or phonons, as the bare bands' conductivity masses, averaged over each edge's carriers at 300 K", "program": "The DFT code and BoltzTraP2 26.3.1", "known_error": "In our tests against HSE06 with spin–orbit coupling, r²SCAN's mean masses were 8% off for the electrons of 12 semiconductors and 13% off for the holes of nine, which were mostly too light."}, "notes": ["A carrier's mass is the harmonic mean over directions.", "The distance to the next band is the least at one k-point, among the states within 0.1 eV of the edge.", "Spin–orbit coupling on its heavy atoms can change the masses markedly.", "Values are capped at 50 mₑ. A heavier mass is only rough, and the interpolation's noise can make it far too light.", "Coordinates of k are in the reciprocal axes of the conventional cell.", "The remaining notes are on the crystal's structure and ground state.", "r²SCAN+rVV10 puts Cu's and Ag's filled d levels too high, so such a compound's gap is typically 0.6 to 1.1 eV too narrow, and can close."], "caution": "Some of these results are doubtful; see the notes after them.", "values": {"electron_mass_mₑ": 2.4, "electron_masses_by_direction_mₑ": {"along a": 1.0, "at 5° from c": 4.3, "at 4° from the normal to the ac plane": 20}, "electron_density_of_states_mass_mₑ": 3.7, "effective_density_of_conduction_states_at_300_K_per_cm3": 1.8e+20, "conduction_bottom_at": "near k = (0, 0.21, 0.03)", "distance_to_the_next_conduction_band_eV": 0.0, "hole_mass_mₑ": 1.6, "hole_masses_by_direction_mₑ": {"along a": 0.53, "at 6° from b": "over 50", "normal to the ab plane": "over 50"}, "hole_density_of_states_mass_mₑ": 4.6, "effective_density_of_valence_states_at_300_K_per_cm3": 2.5e+20, "valence_top_at": "zone-boundary point k = (0, 0, 0.5)", "distance_to_the_next_valence_band_eV": 0.2}, "structure": {"cell": {"a": 4.496, "b": 9.459, "c": 10.604, "alpha": 111.92, "beta": 94.2, "gamma": 96.03}, "sites": [["Ag", "2i", 0.2349, 0.028, 0.4236], ["C", "2i", 0.1583, 0.2194, 0.1358], ["C", "2i", 0.3073, 0.3448, 0.2474], ["C", "2i", 0.3807, 0.6007, 0.9064], ["C", "2i", 0.4596, 0.7807, 0.1565], ["C", "2i", 0.4576, 0.563, 0.7745], ["C", "2i", 0.4592, 0.2709, -0.0126], ["N", "2i", 0.2308, 0.1821, 0.0085], ["N", "2i", 0.3325, 0.9263, 0.197], ["H", "2i", -0.0299, 0.1456, 0.1483], ["H", "2i", 0.1427, 0.9114, 0.1309], ["H", "2i", 0.1961, 0.5323, 0.9272], ["H", "2i", 0.238, 0.3694, 0.3482], ["H", "2i", 0.2956, 0.6935, 0.1671], ["H", "2i", 0.335, 0.4639, 0.6901], ["H", "2i", 0.3401, 0.2026, 0.7712], ["H", "2i", 0.4835, 1.0082, 0.187], ["I", "2i", 0.1854, 0.7631, 0.496]], "relaxed_in": "r²SCAN+rVV10", "starting_structure": "a measured one from the Crystallography Open Database"}, "ground_state": {"method": "r²SCAN+rVV10", "program": "dft", "energy_above_hull_meV_per_atom": 175, "magnetic_order": "none"}, "notes_on_the_results": {"notes": ["The valence band comes within 0.02 eV of its top at a point near k = (0, 0.21, 0.03) too.", "Holes, whose edge lies at the zone-boundary point k = (0, 0, 0.5): 0.53 mₑ along a, 61 at 6° from b and 1400 normal to the ab plane, with a harmonic mean of 1.57. Their band comes within 0.02 eV of that edge at a point near k = (0, 0.21, 0.03), where the gap counts as direct. Their density-of-states mass, with all bands and valleys, is 4.64 mₑ. At the edge's own wavevector, the next band lies 0.35 eV lower. Among the states within 0.1 eV of the edge, that vertical distance falls to about 0.20 eV.", "With spin–orbit coupling the valence top is at Γ, so the holes' masses may differ from these.", "The remaining notes are on the crystal's structure and ground state.", "The crystal's relaxation moved far from the starting structure.", "Its volume ends 7% smaller and its cell's b ends 8% shorter than in the measured structure from which it began. The calculation leaves out thermal and zero-point expansion."]}, "run_times": {"this_property": ["r²SCAN+rVV10 single point with band energies, 6 runs (36 atoms, 24 k-points): from 9 s (bands at 1 k-point) to 36 s (bands at 320 k-points) on 16 vCPUs (AMD EPYC), summing to 2.6 min.", "BoltzTraP2, band interpolation and Boltzmann transport (36 atoms, 6 bands, 574 irreducible k-points): 7 s on 4 vCPUs (Intel Xeon).", "Together these used 43 vCPU-minutes."]}}